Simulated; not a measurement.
{"formula": "ZnSnN2", "space_group": "I-42d", "property": "self-trapping of a carrier as a small polaron", "of": {"carrier": "electron"}, "method": {"name": "r²SCAN supercell at one k-point, searched from several distortions in PBEsol, with the carrier's self-interaction avoided by taking its energy from an orbital of the distorted, neutral cell and its forces from a run with a twentieth of it", "program": "VASP 6.6.1, with our DFT code for the permittivities", "known_error": "In 34 cases in oxides and halides, of which only three were free holes, it agreed with measurement on whether a carrier traps itself."}, "notes": ["A starting distortion around a single atom was calculated for Sn, and for no other element.", "The values leave out spin–orbit coupling."], "caution": "The crystal's structure or ground state is in some doubt; see the notes after the results.", "values": {"trapping_energy_eV": 0.0}, "structure": {"cell": {"a": 4.745, "c": 9.575}, "sites": [["Zn", "4a", 0, 0, 0], ["Sn", "4b", 0, 0, 0.5], ["N", "8d", 0.2468, 0.25, 0.125]], "relaxed_in": "r²SCAN", "starting_structure": "a calculated one from the Open Quantum Materials Database"}, "ground_state": {"method": "r²SCAN", "program": "our DFT code", "energy_above_hull_meV_per_atom": 8, "magnetic_order": "none"}, "notes_on_the_results": {"notes": ["The supercell has 64 atoms, and its images lie 9.5 Å apart. In that cell, at one mean-value k-point, away from Γ, VASP relaxed two starting distortions with PBEsol, in which none bound the electron, and then the likeliest of them with r²SCAN. In r²SCAN, at that k-point, the undistorted cell's lowest empty orbital is 67% on N, 21% on Sn and 13% on Zn, counting only what lies within spheres about the atoms, which would miss much of it if it is s-like.", "No self-trapped electron was found. From the likeliest starting structure it spread too far to count as localised in both functionals, even when the forces that it exerts on the atoms were artificially increased. So the trapping energy is given as 0. A large polaron, wider than the cell, isn't ruled out.", "The remaining notes are on the crystal's structure and ground state.", "The crystal lies 8 meV per atom above another structure of this formula, one from the Materials Project in space group Pna2_1.", "In r²SCAN, a gap as narrow as this crystal's is often half the real one, or less."]}, "run_times": {"this_property": ["Our DFT code, r²SCAN single point (8 atoms, 75 k-points): 5 s on 4 vCPUs (AMD EPYC).", "Our DFT code, r²SCAN DFPT permittivity and Born charges with their ground state (8 atoms, 75 k-points): 3.1 min on 4 vCPUs (AMD EPYC).", "Our DFT code, r²SCAN DFPT Γ-point phonons with their ground state (8 atoms, 75 k-points): 10 min on 4 vCPUs (AMD EPYC)."]}}